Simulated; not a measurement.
{"formula": "Ba3AgF7", "space_group": "Cmcm", "property": "band gap", "method": {"name": "HSE06, without phonons or spin–orbit coupling, but for the values that name the coupling", "program": "dft"}, "notes": ["Coordinates of k are in the reciprocal axes of the conventional cell."], "caution": "The crystal's structure or ground state is in some doubt; see the notes after the results.", "structure": {"cell": {"a": 12.986, "b": 7.383, "c": 8.133}, "sites": [["Ag", "4a", 0, 0, 0], ["Ba", "4b", 0, 0.5, 0], ["Ba", "8g", 0.2041, 0.1261, 0.25], ["F", "4c", 0, 0.156, 0.25], ["F", "8g", 0.1248, 0.4539, 0.25], ["F", "16h", 0.1472, 0.1992, 0.5616]], "relaxed_in": "r²SCAN", "starting_structure": "a calculated one from the Alexandria database"}, "values": {"band_gap_eV": 4.76, "gap_type": "indirect", "valence_top_at": "zone-boundary point k = (1, 0, 0)", "conduction_bottom_at": "Γ", "least_direct_gap_eV": 4.8, "least_direct_gap_at": "Γ", "band_gap_with_spin_orbit_eV": 4.72}, "ground_state": {"method": "r²SCAN", "program": "dft", "energy_above_hull_meV_per_atom": 79, "band_gap_eV": 3.36, "magnetic_order": "none"}, "notes_on_the_results": {"notes": ["The gap with spin–orbit coupling is HSE06's, less the 0.04 eV that the coupling takes from the gap in r²SCAN on this structure.", "The remaining notes are on the crystal's structure and ground state.", "The crystal's relaxation moved far from the starting structure."], "on_the_method": {"known_error": "In our tests on ten ionic halides to which it gave 4 to 6 eV, HSE06 was 1.1 to 2.6 eV narrower than the measured band gap."}}, "run_times": {"this_property": ["HSE06 single point with band energies (22 atoms, 3×3×3 k-mesh, bands at 6 k-points): 28 s on 16 vCPUs (AMD EPYC).", "r²SCAN+SOC single point with band energies (22 atoms, 3×3×3 k-mesh, with a search for the band edges over many further k-points): 20 s on 16 vCPUs (AMD EPYC).", "Together these used 13 vCPU-minutes.", "Of these, the runs added for a study of the band edges with spin–orbit coupling (methods run: r²SCAN+SOC) used 5.3 vCPU-minutes.", "A calculation may also rest on runs that weren't added for it."]}}